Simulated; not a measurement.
{"formula": "NH4Sn(SO4)F", "space_group": "P2_1/c", "property": "surface energy and band edges", "of": {"face": "(1 0 0)", "termination": "F (out of HSF), with Sn at 0.42 Å, H at 1.53 Å, O at 1.89 Å, NHO2 at 2.36 Å, HS (out of HSF) at 2.60 Å and H at 3.20 Å beneath it as cut"}, "method": {"name": "r²SCAN+rVV10 on a slab, with HSE06 for the band edges that are marked so", "program": "dft", "known_error": "In our tests on ten faces, ionisation energies were on average 0.4 eV off in HSE06 and 0.8 in r²SCAN, and up to 1.1 and 1.7 too low (MgO), and seven faces' affinities 0.3 and 0.4 eV off on average, and up to 0.9 and 1.2; the surface energy is untested."}, "notes": ["The band edges are the crystal's own, and leave out the face's states in the gap.", "Layers, chains or molecules can stay where the learned potential left them, with forces under the limit, so the outer atoms' moves are unsure.", "The cut isn't flat, but goes round some atoms.", "The cut breaks 3.5 Sn–O (2.37 Å) bonds per nm², besides 3.5 H–F (1.79 Å) contacts, for the two new faces together.", "The slab is bare and stoichiometric. A learned potential (PET-OMat) chose its cut and starting positions, from which r²SCAN+rVV10 relaxed it, with its middle held. A reconstruction may have been missed.", "The values leave out spin–orbit coupling.", "The remaining notes are on the crystal's structure and ground state.", "The gap in r²SCAN+rVV10 is typically 20 to 30% too narrow, by our tests."], "caution": "The crystal's structure or ground state is in some doubt; see the notes after the results.", "structure": {"cell": {"a": 4.79, "b": 13.935, "c": 8.107, "beta": 89.87}, "sites": [["N", "4e", 0.2354, 0.0518, 0.2399], ["H", "4e", 0.048, 0.0743, 0.2885], ["H", "4e", 0.2325, 0.06, 0.1138], ["H", "4e", 0.2641, -0.0198, 0.2645], ["H", "4e", 0.3979, 0.0902, 0.2901], ["Sn", "4e", 0.1823, 0.7388, 0.9757], ["S", "4e", 0.2793, 0.1443, 0.765], ["O", "4e", 0.1231, 0.1307, 0.6063], ["O", "4e", 0.2045, 0.2405, 0.8323], ["O", "4e", 0.2161, 0.0674, 0.8805], ["O", "4e", 0.4162, 0.6439, 0.7753], ["F", "4e", 0.2708, 0.6309, 0.1363]], "relaxed_in": "r²SCAN+rVV10", "starting_structure": "a measured one from the Crystallography Open Database", "slab": {"atoms": 240, "thickness_A": 23.9, "surface_cell": {"a": 8.11, "b": 13.93, "gamma": 90.0}}}, "values": {"surface_energy_J_per_m2": 0.36, "ionisation_energy_eV": 6.25, "electron_affinity_eV": 1.79, "ionisation_energy_hse06_eV": 6.69, "electron_affinity_hse06_eV": 1.4, "gap_at_face_eV": 3.11, "filled_surface_states_above_valence_top_eV": 0.28, "empty_surface_states_below_conduction_bottom_eV": 1.07, "tensile_surface_stress_averaged_over_directions_N_per_m": 0.0, "outer_atoms_move_out_from_slab_middle_A": {"F": -0.19}}, "ground_state": {"method": "r²SCAN+rVV10", "program": "dft", "energy_above_hull_meV_per_atom": 45, "magnetic_order": "none"}, "notes_on_the_results": {"notes": ["The remaining notes are on the crystal's structure and ground state.", "Learned potentials relaxed some other structures of this formula and put them higher, and DFT didn't calculate them, so one may still be lower."]}, "run_times": {"this_property": ["The learned potential PET-OMat, first guess at the structure, which DFT may not use (48 atoms): 13 s on 4 vCPUs (Intel Xeon).", "The learned potential PET-OMat, screening and relaxations of candidate slabs, 5 runs: from 7 s (at most 128 atoms) to 25 min (at most 200 atoms, 9 faces) on 16 vCPUs, summing to 44 min.", "r²SCAN+rVV10 relaxation in a fixed cell, 8 runs (cell with vacuum): from 33 s (48 atoms, 8 k-points, 9 steps) to 6.0 min (144 atoms, 8 k-points, 10 steps) on 16 vCPUs, summing to 21 min.", "r²SCAN+rVV10 single point, 15 runs: from 10 s (96 atoms, 3 k-points, cell with vacuum) to 1.8 min (240 atoms, 6 k-points, cell with vacuum) on 16 vCPUs, summing to 9.3 min.", "r²SCAN+rVV10 single point with band energies, 6 runs: from 13 s (48 atoms, 12 k-points, bands at 1 k-point) to 7.4 min (240 atoms, 6 k-points, bands at 14 k-points, cell with vacuum) on 16 vCPUs (Intel Xeon), summing to 17 min.", "HSE06 single point with band energies (48 atoms, 12 k-points, bands at 1 k-point): 33 s on 16 vCPUs (Intel Xeon).", "HSE06 single point, 4 runs (cell with vacuum): from 24 s (48 atoms, 6 k-points) to 2.8 min (96 atoms, 3 k-points) on 16 vCPUs, summing to 6.5 min.", "Together these used 26 vCPU-hours.", "These runs were for 4 cuts of its faces together."]}}